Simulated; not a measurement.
{"formula": "In3GaN4", "space_group": "Cm", "property": "point defect", "of": {"defect": "V on Ga's site"}, "method": {"name": "HSE06 supercell at one k-point, with the atoms relaxed from where r²SCAN left them after a search in PBEsol, and corrected for its size, with r²SCAN's changes of energy in a larger supercell of 144 atoms", "program": "VASP 6.6.1, with our DFT code for the band gap and the permittivities, and pydefect 0.10.1 for the correction", "known_error": "Twelve levels of V to Ni in five semiconductors, none an oxide or halide, lay 0.2 eV too near the valence band on average and up to 0.75; those tests had no larger supercell and no relaxation in the hybrid."}, "notes": ["Charges from +2 to 0 were calculated, in a supercell of 72 atoms whose images lie 10.3 Å apart. There, at one mean-value k-point, away from Γ, VASP relaxed 14 defect structures with PBEsol, and then, with r²SCAN, the best at each charge that the defect held. A relaxation stops, often at its first step in the second functional, once it is predicted to gain under 4 meV more in the first or 8 meV in the second, and that gain is counted. One that runs out of steps may have up to 50 meV left. The size correction (after Kumagai and Oba) uses a static permittivity of 11.9 to 13.2 by axis, from our DFT code's perturbation theory with r²SCAN. That functional gives this crystal a direct gap of only 0.33 eV, so the permittivity is a rough one, from a coarse k-mesh that avoids the points of high symmetry.", "Where V has a partly filled d or f shell, its levels are less sure, since its starting structures and spins are r²SCAN's, and a hybrid too can misplace such a shell.", "Only the nearest neighbours are listed, so longer bonds may be left out."], "caution": "Some of these results are doubtful; see the notes after them.", "values": {"host_band_gap_eV": 1.02, "stable_charges": [2, 1, 0], "further_charges_may_be_stable": true, "transition_levels": [{"charges": "+2/+1", "above_valence_band_eV": 0.89, "below_conduction_band_eV": 0.12}, {"charges": "+1/0", "above_valence_band_eV": null, "below_conduction_band_eV": null}]}, "structure": {"cell": {"a": 12.681, "b": 3.449, "c": 5.992, "beta": 117.93}, "sites": [["In", "2a", 0, 0, 0], ["In", "2a", 0.2441, 0, 0.9068], ["In", "2a", 0.4888, 0, 0.4893], ["Ga", "2a", 0.7457, 0, 0.4176], ["N", "2a", 0.1947, 0, 0.2137], ["N", "2a", 0.4337, 0, 0.0975], ["N", "2a", 0.6827, 0, 0.6624], ["N", "2a", 0.9213, 0, 0.5933]], "relaxed_in": "r²SCAN", "starting_structure": "an ordered model of a disordered alloy, made by putting other elements into a structure from the Materials Project or the Crystallography Open Database and relaxing it with the learned potential PET-OMat"}, "ground_state": {"method": "r²SCAN", "program": "our DFT code", "energy_above_hull_meV_per_atom": 47, "magnetic_order": "none"}, "notes_on_the_results": {"notes": ["VASP then relaxed the perfect cell and two of the defect's structures in HSE06, on the same lattice. The perfect cell's atoms moved by up to 0.01 Å, which gained 0.01 eV, and the defect's structures were given the same moves beforehand. The valence-band top is the perfect cell's highest level, moved by r²SCAN's step from its k-point to the true top. The gap of 1.02 eV is HSE06's by our DFT code on r²SCAN's structure, plus the 0.01 eV by which relaxing widened it at the cell's k-point.", "With r²SCAN, VASP also relaxed the states that are stable or nearly so in a larger supercell, of 144 atoms whose images lie 13.2 Å apart, and corrected them likewise. That changed their energies by −0.01 eV at +2. HSE06 wasn't run in that cell, and its energies at those charges are given the same changes.", "As the Fermi level rises through the gap, the defect's charge goes from +2 to +1, then 0. (+2/+1) lies 0.89 eV above the valence-band top and 0.12 eV below the conduction-band bottom. (+1/0) isn't settled: at a charge of 0, a further electron may well be held like the one before it, but this method can't show by how much. It isn't known whether the defect can turn negative.", "Counting from the valence-band top, the study from r²SCAN's energies, in HSE06's gap of 1.01 eV on r²SCAN's structure, has (+2/+1) shallow, about 0.028 eV from the conduction-band bottom by a hydrogen-like model; (+1/0) shallow, under 0.01 eV from the conduction-band bottom by a hydrogen-like model.", "At a charge of +2, it has 4 N at 1.81 to 1.89 Å, where Ga had 4 N at 1.97 to 2.04 Å. At a charge of +1, with one unpaired electron and 87% of the atoms' spin on one V, it has 4 N at 1.90 to 1.97 Å, where Ga had 4 N at 1.97 to 2.04 Å.", "The defect's own relaxation in HSE06 gained 0.02 eV at +2 and 0.30 eV at +1.", "The remaining notes are on the crystal's structure and ground state.", "Another structure of this formula, one from the Materials Project in space group P6_3mc, lies 26 meV per atom below the crystal.", "In r²SCAN, a gap as narrow as this crystal's is often half the real one, or less."]}, "run_times": {"this_property": ["Our DFT code, r²SCAN single point (8 atoms, 80 k-points): 6 s on 4 vCPUs (Intel Xeon 6975P-C).", "Our DFT code, HSE06 single point with band energies (8 atoms, 135 k-points, bands at 1 k-point): 65 s on 16 vCPUs (AMD EPYC).", "Our DFT code, r²SCAN single point with band energies (8 atoms, 225 k-points, bands at 4 k-points): 16 s on 4 vCPUs (Intel Xeon).", "Our DFT code, r²SCAN DFPT permittivity and Born charges with their ground state (8 atoms, 80 k-points): 64 s on 16 vCPUs (AMD EPYC).", "Our DFT code, r²SCAN DFPT Γ-point phonons with their ground state (8 atoms, 80 k-points): 5.4 min on 16 vCPUs (AMD EPYC).", "pydefect, finite-size charge corrections, 12 runs: 2 to 4 s each on 4 vCPUs, summing to 29 s.", "Its runs, timed or not, include those on the perfect crystal, and the semilocal search for the defect's structures."]}}